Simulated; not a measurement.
{"material": "amorphous Fe₅₆B₂₄Si₂₀", "nominal_atomic_percent": {"B": 24.0, "Fe": 56.0, "Si": 20.0}, "how_its_cells_were_made": "The learned potential PET-OMat-S 1.0 cooled 4 melts of about 100 atoms (starting temperature 2300 to 2400 K) at 63 to 67 K/ps, with its pressure corrected to DFT's, to 45% of their starting temperature, and then to 300 K in a few ps. VASP, in r²SCAN at one k-point, with collinear spin from a ferromagnetic start, then relaxed each glass's atoms and volume at 0 K. So fast a quench leaves more disorder than a real glass has, and the composition may really crystallise or unmix.", "cell": "Number 2 of 4. One cell's values scatter about the glass's.", "atoms_in_the_cell": {"B": 24, "Fe": 56, "Si": 20}, "structure": {"method": "A learned potential's quench, relaxed in r²SCAN by VASP.", "cubic_cell_side_angstrom": 10.086, "positions_angstrom": {"B": [[8.92, 7.74, 7.2], [10.05, 0.66, 0.94], [1.26, 0.46, 7.35], [4.47, 4.11, 6.24], [0.56, 7.11, 9.47], [6.33, 9.3, 1.42], [2.09, 1.99, 6.75], [6.06, 9.54, 9.68], [5.58, 1.15, 8.99], [3.33, 8.56, 7.73], [4.05, 1.63, 8.41], [7.88, 4.66, 8.56], [5.92, 6.86, 7.4], [9.32, 8.41, 8.85], [5.91, 8.94, 4.61], [0.83, 2.16, 0.44], [0.74, 5.02, 5.14], [2.12, 9.64, 8.62], [8.69, 2.08, 8.38], [1.93, 3.46, 9.76], [3.95, 6.85, 5.0], [6.79, 8.01, 0.3], [10.06, 5.59, 0.1], [7.54, 0.26, 2.3]], "Fe": [[1.42, 0.5, 5.3], [7.39, 8.06, 5.76], [6.21, 1.15, 0.87], [8.76, 7.16, 0.43], [5.03, 7.52, 1.32], [9.48, 5.99, 8.25], [9.6, 0.2, 2.88], [4.85, 8.29, 6.27], [7.26, 8.25, 8.35], [1.13, 3.1, 5.17], [4.57, 2.95, 9.96], [3.19, 6.73, 3.06], [9.04, 9.89, 6.86], [3.54, 2.42, 5.26], [7.74, 1.88, 6.38], [2.14, 1.68, 8.87], [0.05, 2.09, 6.98], [0.88, 8.38, 7.52], [8.33, 9.55, 0.53], [7.63, 5.92, 6.96], [1.2, 6.67, 1.43], [7.69, 0.06, 4.58], [7.47, 0.58, 8.64], [6.99, 2.97, 9.13], [6.59, 6.05, 9.56], [5.72, 4.61, 7.86], [8.67, 2.11, 0.74], [1.87, 0.54, 1.33], [1.72, 9.1, 3.32], [7.53, 2.08, 3.13], [3.14, 3.69, 7.81], [3.91, 9.97, 9.6], [1.78, 5.39, 9.22], [2.59, 7.59, 9.34], [2.85, 5.1, 5.37], [2.7, 2.69, 1.45], [3.73, 6.33, 7.25], [4.95, 5.04, 1.61], [0.58, 4.08, 1.2], [5.43, 2.27, 7.12], [5.66, 0.12, 3.17], [6.83, 4.42, 3.45], [5.58, 7.01, 3.66], [5.58, 5.8, 5.66], [4.94, 7.85, 8.93], [10.04, 0.59, 9.0], [0.73, 8.89, 0.29], [1.75, 4.36, 3.28], [2.35, 7.96, 5.5], [7.47, 8.31, 2.83], [3.41, 0.35, 6.93], [9.22, 5.83, 2.78], [9.71, 6.64, 5.66], [4.8, 2.66, 2.82], [9.95, 3.59, 8.94], [8.33, 4.67, 0.54]], "Si": [[6.55, 3.35, 1.36], [2.07, 1.75, 3.42], [7.03, 6.19, 1.85], [5.83, 1.84, 4.78], [6.96, 3.95, 5.79], [6.32, 10.02, 6.72], [3.82, 9.79, 4.63], [9.43, 1.7, 4.74], [4.07, 0.73, 1.73], [9.38, 4.27, 6.53], [9.7, 8.1, 2.31], [9.3, 3.53, 2.95], [7.75, 6.22, 4.48], [2.92, 8.48, 1.38], [4.48, 4.69, 3.87], [1.42, 5.99, 7.01], [4.18, 5.57, 9.48], [9.88, 8.8, 4.88], [2.76, 5.02, 1.22], [1.05, 6.69, 3.88]]}}, "density": {"method": "The volume that VASP's r²SCAN gave after the learned potential's quench.", "known_error": "Against 31 measured amorphous metals it was 3% high on average, and its root-mean-square error in a change was 9%.", "g_per_cm3": 6.39}}